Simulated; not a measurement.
{"formula": "Na3La2(BO3)3", "space_group": "Amm2", "property": "Raman spectrum", "method": {"name": "harmonic modes at Γ, from force constants, Born charges and Raman tensors by perturbation theory in r²SCAN, with Placzek's formula for a powder's areas at 532 nm and 300 K, off resonance", "program": "The DFT code, with our own scripts for the modes, their symmetries and their areas", "known_error": "In our tests on 40 insulators, half of 110 measured Raman lines were met within 1.4%, and nine in ten within 7%; the line of largest area was the one that is measured strongest in 8 of 10 crystals (whose spectra we took from memory), and no efficiency was set against a measured one."}, "notes": ["Strongest means of largest area. Widths aren't calculated, and a narrow line may stand taller.", "Only a few kinds of bond are examined in naming a mode's motion, so it may also stretch others.", "Stability away from Γ wasn't calculated.", "The remaining notes are on the crystal's structure and ground state.", "The gap in r²SCAN is typically 20 to 30% too narrow, by our tests."], "caution": "Some of these results are doubtful; see the notes after them.", "structure": {"cell": {"a": 5.145, "b": 11.321, "c": 7.293}, "sites": [["Na", "2a", 0, 0, 0], ["Na", "2a", 0, 0, 0.4152], ["Na", "2b", 0.5, 0, 0.664], ["La", "4e", 0.5, 0.2128, 0.2892], ["B", "2b", 0.5, 0, 0.0614], ["B", "4d", 0, 0.215, 0.6118], ["O", "2b", 0.5, 0, 0.252], ["O", "4d", 0, 0.1744, 0.1923], ["O", "4e", 0.5, 0.1048, 0.9691], ["O", "8f", 0.233, 0.1586, 0.5774]], "relaxed_in": "r²SCAN", "starting_structure": "a calculated one from the Materials Project"}, "values": {"lines_allowed_by_symmetry": 48, "strongest_line_cm-1": 95, "strongest_line_percent_of_area": 16, "strongest_line_efficiency_1e-9_per_cm_per_sr": 21, "total_efficiency_1e-9_per_cm_per_sr": 130, "lines": [{"frequency_cm-1": 46, "symmetry": "A2", "area_percent_of_strongest": null, "kinetic_energy_and_motion": "O 94%; turns BO₃ groups"}, {"frequency_cm-1": 65, "symmetry": "B1", "area_percent_of_strongest": 6, "kinetic_energy_and_motion": "O 53%, Na 41%"}, {"frequency_cm-1": 95, "symmetry": "A1", "area_percent_of_strongest": 100, "kinetic_energy_and_motion": "Na 87%"}, {"frequency_cm-1": 99, "symmetry": "A2", "area_percent_of_strongest": 1, "kinetic_energy_and_motion": "La 94%"}, {"frequency_cm-1": 107, "symmetry": "B2", "area_percent_of_strongest": 2, "kinetic_energy_and_motion": "Na 87%"}, {"frequency_cm-1": 127, "symmetry": "B1", "area_percent_of_strongest": 14, "kinetic_energy_and_motion": "Na 48%, O 25%, La 24%"}, {"frequency_cm-1": 132, "symmetry": "A1", "area_percent_of_strongest": 16, "kinetic_energy_and_motion": "La 64%, Na 25%"}, {"frequency_cm-1": 150, "symmetry": "B2", "area_percent_of_strongest": "<1", "kinetic_energy_and_motion": "O 42%, La 41%"}, {"frequency_cm-1": 157, "symmetry": "B1", "area_percent_of_strongest": 4, "kinetic_energy_and_motion": "Na 56%, O 35%"}, {"frequency_cm-1": 168, "symmetry": "B1", "area_percent_of_strongest": 3, "kinetic_energy_and_motion": "O 56%, Na 39%"}, {"frequency_cm-1": 169, "symmetry": "A1", "area_percent_of_strongest": 15, "kinetic_energy_and_motion": "Na 36%, La 33%, O 25%"}, {"frequency_cm-1": 183, "symmetry": "B2", "area_percent_of_strongest": "<1", "kinetic_energy_and_motion": "Na 59%, O 31%"}, {"frequency_cm-1": 184, "symmetry": "A1", "area_percent_of_strongest": 5, "kinetic_energy_and_motion": "Na 87%"}, {"frequency_cm-1": 201, "symmetry": "A2", "area_percent_of_strongest": 6, "kinetic_energy_and_motion": "O 95%; turns BO₃ groups"}, {"frequency_cm-1": 203, "symmetry": "B2", "area_percent_of_strongest": 6, "kinetic_energy_and_motion": "O 42%, Na 37%, La 16%"}, {"frequency_cm-1": 206, "symmetry": "A1", "area_percent_of_strongest": 16, "kinetic_energy_and_motion": "Na 45%, O 32%, La 17%"}, {"frequency_cm-1": 208, "symmetry": "B1", "area_percent_of_strongest": 6, "kinetic_energy_and_motion": "Na 66%, O 32%"}, {"frequency_cm-1": 210, "symmetry": "A1", "area_percent_of_strongest": 26, "kinetic_energy_and_motion": "O 79%, B 18%; shifts BO₃ groups"}, {"frequency_cm-1": 212, "symmetry": "B2", "area_percent_of_strongest": 4, "kinetic_energy_and_motion": "O 51%, La 38%; stretches La–O"}, {"frequency_cm-1": 220, "symmetry": "B1", "area_percent_of_strongest": 65, "kinetic_energy_and_motion": "O 87%; turns BO₃ groups"}, {"frequency_cm-1": 228, "symmetry": "B2", "area_percent_of_strongest": 2, "kinetic_energy_and_motion": "O 76%; stretches La–O"}, {"frequency_cm-1": 230, "symmetry": "A2", "area_percent_of_strongest": 2, "kinetic_energy_and_motion": "O 96%; turns BO₃ groups"}, {"frequency_cm-1": 230, "symmetry": "A1", "area_percent_of_strongest": 8, "kinetic_energy_and_motion": "O 70%; shifts BO₃ groups"}, {"frequency_cm-1": 231, "symmetry": "B1", "area_percent_of_strongest": 3, "kinetic_energy_and_motion": "O 66%, Na 23%; stretches La–O"}, {"frequency_cm-1": 263, "symmetry": "A2", "area_percent_of_strongest": 10, "kinetic_energy_and_motion": "O 95%; turns BO₃ groups"}, {"frequency_cm-1": 267, "symmetry": "B2", "area_percent_of_strongest": 3, "kinetic_energy_and_motion": "Na 76%, O 15%"}, {"frequency_cm-1": 282, "symmetry": "A1", "area_percent_of_strongest": 28, "kinetic_energy_and_motion": "O 91%; turns BO₃ groups"}, {"frequency_cm-1": 283, "symmetry": "B2", "area_percent_of_strongest": 23, "kinetic_energy_and_motion": "O 69%, B 19%; shifts BO₃ groups"}, {"frequency_cm-1": 290, "symmetry": "B1", "area_percent_of_strongest": 25, "kinetic_energy_and_motion": "O 90%; turns BO₃ groups"}, {"frequency_cm-1": 341, "symmetry": "B2", "area_percent_of_strongest": 3, "kinetic_energy_and_motion": "O 79%; stretches La–O"}, {"frequency_cm-1": 580, "symmetry": "A2", "area_percent_of_strongest": 2, "kinetic_energy_and_motion": "O 91%; bends BO₃ groups"}, {"frequency_cm-1": 586, "symmetry": "B1", "area_percent_of_strongest": 11, "kinetic_energy_and_motion": "O 90%; bends BO₃ groups"}, {"frequency_cm-1": 590, "symmetry": "A1", "area_percent_of_strongest": 5, "kinetic_energy_and_motion": "O 92%; bends BO₃ groups"}, {"frequency_cm-1": 592, "symmetry": "B2", "area_percent_of_strongest": 3, "kinetic_energy_and_motion": "O 94%; bends BO₃ groups"}, {"frequency_cm-1": 616, "symmetry": "A1", "area_percent_of_strongest": 20, "kinetic_energy_and_motion": "O 93%; bends BO₃ groups"}, {"frequency_cm-1": 668, "symmetry": "B2", "area_percent_of_strongest": 14, "kinetic_energy_and_motion": "O 92%; bends BO₃ groups"}, {"frequency_cm-1": 742, "symmetry": "A1", "area_percent_of_strongest": 2, "kinetic_energy_and_motion": "B 80%, O 20%; bends BO₃ groups"}, {"frequency_cm-1": 759, "symmetry": "B2", "area_percent_of_strongest": 3, "kinetic_energy_and_motion": "B 76%, O 24%; bends BO₃ groups"}, {"frequency_cm-1": 771, "symmetry": "B1", "area_percent_of_strongest": "<1", "kinetic_energy_and_motion": "B 83%, O 15%; bends BO₃ groups"}, {"frequency_cm-1": 922, "symmetry": "A1", "area_percent_of_strongest": 39, "kinetic_energy_and_motion": "O 100%; stretches B–O symmetrically"}, {"frequency_cm-1": 922, "symmetry": "B2", "area_percent_of_strongest": 3, "kinetic_energy_and_motion": "O 100%; stretches B–O symmetrically"}, {"frequency_cm-1": 946, "symmetry": "A1", "area_percent_of_strongest": 38, "kinetic_energy_and_motion": "O 98%; stretches B–O symmetrically"}, {"frequency_cm-1": 1229, "symmetry": "A1", "area_percent_of_strongest": 29, "kinetic_energy_and_motion": "B 73%, O 27%; stretches B–O antisymmetrically"}, {"frequency_cm-1": 1240, "symmetry": "A2", "area_percent_of_strongest": 6, "kinetic_energy_and_motion": "B 77%, O 23%; stretches B–O antisymmetrically"}, {"frequency_cm-1": 1243, "symmetry": "A1", "area_percent_of_strongest": 31, "kinetic_energy_and_motion": "B 72%, O 28%; stretches B–O antisymmetrically"}, {"frequency_cm-1": 1245, "symmetry": "B1", "area_percent_of_strongest": 9, "kinetic_energy_and_motion": "B 77%, O 23%; stretches B–O antisymmetrically"}, {"frequency_cm-1": 1253, "symmetry": "B2", "area_percent_of_strongest": 5, "kinetic_energy_and_motion": "B 73%, O 27%; stretches B–O antisymmetrically"}, {"frequency_cm-1": 1311, "symmetry": "B2", "area_percent_of_strongest": 7, "kinetic_energy_and_motion": "B 75%, O 25%; stretches B–O antisymmetrically"}], "optical_modes_by_where_symmetry_allows_them": {"Raman": "7A2", "Raman and infrared": "15A1 + 11B1 + 15B2"}, "mean_electronic_permittivity": 3.01}, "ground_state": {"method": "r²SCAN", "program": "dft", "energy_above_hull_meV_per_atom": 0, "magnetic_order": "none"}, "notes_on_the_results": {"notes": ["Its lines under 50 cm⁻¹ aren't counted among the strongest, in the shares or in the efficiencies. They lie close to the laser's own line, and their areas go nearly as the inverse square of an unsure frequency. As calculated, and in percent of the strongest line above 50 cm⁻¹, the area is 35 at 46 cm⁻¹.", "The line at 220 cm⁻¹ is 65% as strong as the strongest, so the calculation's error could make them change places.", "In the vibration at 95 cm⁻¹, with the largest move of an atom taken as 0.1 Å, the first-order changes of length include −0.03 to +0.05 Å for Na–O (2.35 to 2.56 Å long, and changing most at 2.42) and +0.02 to +0.03 Å for Na–B (2.61 to 2.90 Å long, and changing most at 2.83).", "For the three strongest lines above 50 cm⁻¹, the sites with at least 15% of the kinetic energy are: Na1 (68%) and Na2 (18%) in the A1 line at 95 cm⁻¹; O4 (62%) in the B1 line at 220 cm⁻¹; O4 (67%) and O2 (33%) in the A1 line at 922 cm⁻¹. An element's sites are numbered in the structure's order.", "Polar modes are given at their transverse frequencies, with only the Raman area that is scattered within about 15 cm⁻¹ of those. Their longitudinal and oblique waves scatter at other frequencies, up to 1381 cm⁻¹, and are left out of the lines, the total and the shares.", "The remaining notes are on the crystal's structure and ground state.", "In a separate calculation of its elastic constants at 0 K, a strain lowered the structure's energy, so it came out mechanically unstable. These values are for it undistorted."]}, "run_times": {"this_property": ["r²SCAN DFPT Γ-point phonons, permittivity and Born charges with their ground state (17 atoms, 48 k-points, further k-points of its own for the field's response): 33 s on 16 vCPUs (AMD EPYC).", "r²SCAN DFPT Raman tensors and χ⁽²⁾ with their ground state (17 atoms, 3×3×3 k-mesh, 4×4×4 k-mesh for the density and further k-points of its own for the field's response): 38 s on 16 vCPUs (AMD EPYC).", "Together these used 19 vCPU-minutes."]}}